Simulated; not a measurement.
{"material": "amorphous SiO₂/largely crystalline HfO₂ with an oxide layer of 75% Ta and 25% Be", "family": "dipole layers between amorphous silica and largely crystalline hafnia", "design": {"dopant": "Ta", "codopant": "Be", "share": 25}, "added_cations_1e14_per_cm2": {"Be": 1.81, "Ta": 5.44}, "method": "Learned potentials made this structure. NEP89 quenched the two films, and PET-MAD relaxed them, and then, with every mass set to 25 u, melted the middle of the stack at 5000 K, held it at 3200 K for 4.5 ps, cooled it to 1400 K in 9 ps and then to 100 K, and relaxed it. r²SCAN at 500 eV (PAW, Γ point, dipole correction) then relaxed it for up to 12 steps, towards 0.12 eV/Å. Atoms tagged 0 stayed where the potentials put them, and those tagged 2 moved as one body. The undoped stacks' and crystalline oxides' values were calculated beforehand in the DFT code, with the same PAW files. A threshold shift is the vacuum step of a blank, which is the same stack with a layer of HfO₂, less this stack's.", "check_against_measurements": "This method missed its check: for six elements, differences between mean shifts were 0.32 V off, where 0.25 was allowed and predicting no change gives 0.44. That supports a large change's direction, and not its size. The other quantities are unchecked. No measured shift was compared for Be.", "limits": "There is no silicon channel, gate metal or fixed charge, and the layer was put at the interface by hand. The potentials have no explicit long-range electrostatics. PET-MAD's energies favour large dipoles more than r²SCAN's do, so it probably exaggerates differences between layers. The slab's free faces can set its gap. The melt's height is fixed by an assumed volume for each oxide, which the added thickness mostly repeats.", "note": "This is one small glass. Its step scatters from glass to glass by 0.6 to 1.2 V, depending on the layer, so only the mean of many is a prediction. A state's shares are as the DFT code divides it among the atoms, and another division would give other shares.", "zero_of_the_shifts": "The blank only adds HfO₂ to HfO₂, which should shift nothing, yet its vacuum step lies 0.26 ± 0.05 V from that of the stack with no layer, for an unknown cause. So the zero of these shifts is unsure by about that much, and those from the blank were mostly more negative than the measured ones. This layer's mean shift is negative from the blank and positive from the stack with no layer, so the calculation doesn't show which way it moves a threshold.", "threshold_shift_of_all_cells_V": {"mean": -0.051, "standard_error": 0.069, "cells": 128, "mean_from_the_stack_with_no_layer": 0.214}, "r2SCAN": {"vacuum_step_hafnia_less_silica_eV": -1.626, "slab_gap_eV": 4.047, "highest_filled_state_shares": {"O": 0.94, "Si": 0.0, "Hf": 0.04, "Be": 0.01, "Ta": 0.01}, "lowest_empty_state_shares": {"O": 0.34, "Si": 0.0, "Hf": 0.08, "Be": 0.0, "Ta": 0.58}, "threshold_shift_V": -0.373, "largest_force_left_eV_per_angstrom": 0.072, "dopants": {"Be": {"effective_coordination_number": 2.9, "oxygen_bond_angstrom": 1.542, "share_of_its_oxygens_on_Si": 0.17, "share_of_its_oxygens_on_Hf": 0.67}, "Ta": {"effective_coordination_number": 4.97, "oxygen_bond_angstrom": 1.935, "share_of_its_oxygens_on_Si": 0.15, "share_of_its_oxygens_on_Hf": 0.67}}, "Si_O_Si_bridges": 45, "oxygens_on_one_Si": 6, "O_O_bonds": 0}, "HSE06_on_that_structure": {"vacuum_step_hafnia_less_silica_eV": -1.729, "slab_gap_eV": 5.154}, "structure_from_the_learned_potentials": {"cell_angstrom": [10.5, 10.5, 29.0], "elements": "O O O O Si O O Si O O O Si O O Si O O Si O O O O O O O O O O Si O Si O Si O O Si O Si O O O O Si O Si O O Si O O Si Si Si O O Si O O O O O Si Si O Si Si O Si Si Si O O O O O O O O O O O Hf Hf O Hf Hf O O O O O O O O O O O O O Hf O Hf O Hf O O O Hf O O O O Hf O O O O O Hf O Hf O Hf Hf Hf Hf Hf Hf Hf Hf O O O Hf Hf O O Hf O O O Hf O Hf O O O O Be O Ta Ta O O Ta Ta O O O O O Ta O O O Ta O O Be", "tags": "1011110101001111001100110100100110001000100101010101011100000001010010011121111122212121112221212222221212111222111122121121111121221222222211121111111111111111111111111", "positions_angstrom": [[1.34, 1.991, 9.741], [8.316, 8.392, 5.314], [5.805, 1.846, 11.868], [1.422, 0.516, 11.915], [1.525, 2.033, 11.359], [8.436, 4.215, 12.036], [6.318, 6.711, 5.135], [4.227, 1.406, 11.761], [1.421, 1.264, 5.389], [6.594, 0.247, 10.056], [6.534, 1.057, 5.814], [5.37, 5.598, 5.827], [4.723, 8.947, 10.041], [4.524, 5.176, 9.487], [8.073, 7.186, 10.552], [0.269, 2.909, 11.916], [9.181, 1.003, 5.455], [1.27, 0.757, 8.686], [7.634, 10.382, 12.522], [10.226, 9.132, 11.858], [0.269, 9.429, 5.59], [5.67, 9.144, 5.622], [6.634, 6.51, 10.32], [3.085, 7.301, 9.06], [2.613, 5.385, 7.43], [4.252, 6.806, 11.446], [7.86, 4.992, 7.991], [8.038, 2.604, 7.172], [7.096, 4.284, 12.954], [3.978, 0.631, 5.59], [2.709, 4.539, 6.046], [9.194, 6.208, 9.912], [3.553, 7.927, 10.494], [3.137, 3.019, 6.343], [5.168, 0.045, 7.887], [8.206, 8.943, 8.214], [1.031, 9.913, 9.561], [0.126, 0.5, 5.973], [1.202, 4.577, 5.454], [2.591, 0.856, 7.759], [3.015, 2.516, 11.861], [9.595, 8.329, 7.635], [6.825, 8.054, 5.896], [9.766, 5.442, 18.365], [2.78, 1.459, 6.258], [4.056, 0.887, 10.215], [8.992, 4.563, 5.652], [5.316, 5.723, 10.826], [10.44, 6.802, 5.661], [4.566, 0.056, 20.124], [10.389, 5.257, 6.134], [1.092, 9.616, 11.168], [3.793, 6.082, 8.271], [7.541, 8.751, 14.659], [9.517, 3.637, 9.7], [7.108, 0.961, 11.41], [3.939, 5.173, 5.158], [8.042, 10.459, 7.649], [7.034, 8.044, 7.525], [0.086, 0.824, 7.585], [4.993, 6.322, 7.228], [9.786, 8.22, 6.02], [7.77, 4.099, 6.642], [8.17, 8.633, 9.793], [9.235, 4.966, 8.861], [5.119, 10.4, 9.483], [6.305, 4.276, 5.983], [5.329, 0.082, 6.264], [9.308, 3.146, 11.215], [7.97, 1.132, 6.537], [10.423, 5.112, 7.769], [2.315, 8.552, 11.323], [4.579, 1.705, 18.148], [9.726, 3.579, 20.237], [5.713, 7.093, 23.811], [8.431, 3.832, 16.228], [4.55, 3.456, 20.243], [7.071, 3.722, 19.969], [2.616, 9.072, 19.188], [10.071, 9.244, 14.54], [8.475, 1.841, 22.048], [1.755, 8.838, 23.437], [4.342, 0.09, 22.338], [7.385, 8.747, 17.758], [9.589, 3.592, 22.338], [5.859, 5.411, 19.742], [5.754, 5.336, 21.855], [3.206, 6.981, 17.497], [4.737, 9.094, 15.093], [9.788, 7.283, 20.13], [8.155, 7.088, 23.863], [2.903, 0.089, 23.861], [3.226, 5.34, 22.049], [10.306, 8.856, 17.865], [0.462, 7.091, 23.809], [2.196, 1.27, 19.036], [5.713, 3.589, 23.812], [0.505, 8.838, 21.852], [2.903, 3.589, 23.865], [1.755, 5.339, 23.437], [8.154, 0.089, 23.861], [7.007, 8.838, 23.438], [1.795, 4.883, 17.94], [1.755, 1.837, 23.437], [4.504, 7.103, 20.032], [0.503, 5.34, 21.851], [10.243, 0.058, 20.165], [0.702, 8.753, 19.781], [7.122, 0.171, 19.858], [3.226, 1.84, 22.048], [8.477, 8.838, 22.048], [8.475, 5.34, 22.047], [8.571, 7.191, 18.41], [1.795, 3.558, 20.036], [1.8, 6.928, 19.797], [0.176, 0.864, 15.859], [8.154, 3.591, 23.865], [5.753, 1.831, 21.855], [6.818, 2.569, 15.886], [0.503, 1.83, 21.853], [3.203, 3.296, 18.594], [0.552, 4.625, 15.515], [7.006, 1.837, 23.439], [6.087, 9.038, 19.638], [0.63, 2.751, 16.302], [0.724, 5.272, 19.732], [0.48, 1.907, 19.803], [8.482, 3.774, 18.505], [4.34, 3.59, 22.341], [6.028, 1.844, 19.673], [2.903, 7.089, 23.862], [5.754, 8.837, 21.855], [10.164, 2.544, 18.02], [9.592, 0.09, 22.336], [7.006, 5.339, 23.439], [3.226, 8.839, 22.048], [0.463, 3.591, 23.807], [4.341, 7.091, 22.338], [5.713, 0.09, 23.811], [0.462, 0.09, 23.809], [6.139, 6.999, 16.073], [4.58, 5.888, 16.547], [7.079, 7.176, 19.841], [9.592, 7.09, 22.336], [8.439, 1.794, 11.099], [8.243, 7.479, 12.152], [6.544, 0.552, 15.841], [5.814, 4.679, 11.986], [4.348, 9.892, 13.962], [3.12, 5.548, 15.266], [7.581, 5.623, 15.838], [6.371, 9.207, 16.077], [7.435, 5.53, 13.974], [1.138, 7.674, 15.797], [1.643, 5.948, 16.296], [3.474, 0.0, 18.238], [2.466, 2.667, 16.76], [4.062, 0.264, 12.879], [7.261, 5.487, 18.006], [4.591, 4.816, 18.234], [5.831, 4.311, 15.946], [8.763, 9.008, 13.162], [5.02, 9.402, 17.819], [8.86, 6.818, 16.335], [7.185, 2.297, 17.91], [0.546, 9.498, 16.2], [7.0, 2.972, 13.901], [2.328, 10.059, 16.723], [3.168, 7.387, 19.097]]}, "structure_after_r2SCAN": {"cell_angstrom": [10.5, 10.5, 29.0], "elements": "O O O O Si O O Si O O O Si O O Si O O Si O O O O O O O O O O Si O Si O Si O O Si O Si O O O O Si O Si O O Si O O Si Si Si O O Si O O O O O Si Si O Si Si O Si Si Si O O O O O O O O O O O Hf Hf O Hf Hf O O O O O O O O O O O O O Hf O Hf O Hf O O O Hf O O O O Hf O O O O O Hf O Hf O Hf Hf Hf Hf Hf Hf Hf Hf O O O Hf Hf O O Hf O O O Hf O Hf O O O O Be O Ta Ta O O Ta Ta O O O O O Ta O O O Ta O O Be", "tags": "1011110101001111001100110100100110001000100101010101011100000001010010011121111122212121112221212222221212111222111122121121111121221222222211121111111111111111111111111", "positions_angstrom": [[1.294, 2.007, 9.722], [8.316, 8.392, 5.314], [5.787, 1.975, 11.778], [1.399, 0.562, 11.9], [1.496, 2.079, 11.334], [8.402, 4.261, 12.036], [6.318, 6.711, 5.135], [4.209, 1.539, 11.682], [1.421, 1.264, 5.389], [6.585, 0.34, 9.994], [6.534, 1.057, 5.814], [5.37, 5.598, 5.827], [4.692, 9.038, 10.091], [4.491, 5.175, 9.485], [8.054, 7.195, 10.532], [0.255, 2.962, 11.916], [9.181, 1.003, 5.455], [1.27, 0.757, 8.686], [7.512, 10.427, 12.438], [10.157, 9.194, 11.769], [0.269, 9.429, 5.59], [5.67, 9.144, 5.622], [6.611, 6.528, 10.288], [3.123, 7.34, 9.043], [2.613, 5.385, 7.43], [4.246, 6.856, 11.426], [7.86, 4.992, 7.991], [8.038, 2.604, 7.172], [7.034, 4.356, 12.91], [3.978, 0.631, 5.59], [2.709, 4.539, 6.046], [9.182, 6.221, 9.899], [3.538, 7.98, 10.489], [3.137, 3.019, 6.343], [5.168, 0.045, 7.887], [8.206, 8.943, 8.214], [1.063, 9.916, 9.553], [0.126, 0.5, 5.973], [1.202, 4.577, 5.454], [2.591, 0.856, 7.759], [2.976, 2.618, 11.795], [9.595, 8.329, 7.635], [6.825, 8.054, 5.896], [9.477, 5.661, 18.259], [2.78, 1.459, 6.258], [4.042, 0.992, 10.152], [8.992, 4.563, 5.652], [5.285, 5.76, 10.797], [10.44, 6.802, 5.661], [4.262, 0.322, 19.937], [10.389, 5.257, 6.134], [1.068, 9.648, 11.164], [3.793, 6.082, 8.271], [7.426, 8.92, 14.586], [9.5, 3.649, 9.71], [7.066, 1.052, 11.353], [3.939, 5.173, 5.158], [8.042, 10.459, 7.649], [7.034, 8.044, 7.525], [0.086, 0.824, 7.585], [4.993, 6.322, 7.228], [9.786, 8.22, 6.02], [7.77, 4.099, 6.642], [8.141, 8.649, 9.79], [9.235, 4.966, 8.861], [5.1, 10.464, 9.476], [6.305, 4.276, 5.983], [5.329, 0.082, 6.264], [9.29, 3.193, 11.231], [7.97, 1.132, 6.537], [10.423, 5.112, 7.769], [2.294, 8.583, 11.338], [4.326, 1.97, 17.931], [9.459, 3.802, 20.082], [5.398, 7.354, 23.634], [8.166, 4.005, 16.155], [4.251, 3.704, 20.054], [6.775, 3.955, 19.839], [2.337, 9.324, 18.983], [9.965, 9.502, 14.368], [8.161, 2.102, 21.872], [1.441, 9.099, 23.26], [4.027, 0.35, 22.161], [7.155, 8.98, 17.633], [9.275, 3.852, 22.161], [5.552, 5.633, 19.563], [5.439, 5.597, 21.678], [2.966, 7.197, 17.303], [4.551, 9.129, 14.957], [9.496, 7.567, 19.962], [7.84, 7.348, 23.686], [2.588, 0.35, 23.685], [2.912, 5.601, 21.873], [10.091, 9.145, 17.694], [0.148, 7.352, 23.632], [1.939, 1.52, 18.826], [5.398, 3.85, 23.636], [0.19, 9.098, 21.675], [2.589, 3.85, 23.688], [1.44, 5.6, 23.26], [7.84, 0.349, 23.684], [6.693, 9.099, 23.262], [1.489, 5.134, 17.75], [1.441, 2.098, 23.26], [4.2, 7.351, 19.853], [0.189, 5.601, 21.674], [9.969, 0.316, 19.994], [0.429, 9.016, 19.604], [6.81, 0.398, 19.746], [2.912, 2.101, 21.872], [8.163, 9.099, 21.871], [8.16, 5.601, 21.87], [8.283, 7.398, 18.288], [1.536, 3.806, 19.854], [1.511, 7.182, 19.607], [-0.079, 1.101, 15.735], [7.839, 3.852, 23.688], [5.439, 2.092, 21.678], [6.517, 2.74, 15.824], [0.188, 2.091, 21.676], [2.918, 3.548, 18.38], [0.247, 4.876, 15.311], [6.691, 2.098, 23.262], [5.801, 9.263, 19.485], [0.318, 3.01, 16.127], [0.465, 5.514, 19.568], [0.234, 2.144, 19.628], [8.213, 3.984, 18.393], [4.026, 3.851, 22.164], [5.735, 2.082, 19.522], [2.589, 7.35, 23.686], [5.44, 9.098, 21.678], [9.914, 2.784, 17.871], [9.277, 0.351, 22.159], [6.692, 5.6, 23.262], [2.912, 9.1, 21.871], [0.148, 3.852, 23.63], [4.027, 7.352, 22.161], [5.399, 0.351, 23.634], [0.148, 0.35, 23.632], [5.942, 7.178, 15.966], [4.318, 6.119, 16.318], [6.775, 7.398, 19.692], [9.277, 7.351, 22.159], [8.441, 1.834, 11.13], [8.222, 7.492, 12.127], [6.253, 0.72, 15.691], [5.757, 4.704, 11.94], [4.179, 9.982, 13.863], [2.852, 5.766, 15.052], [7.366, 5.795, 15.738], [6.174, 9.372, 15.935], [7.305, 5.65, 13.879], [0.893, 7.902, 15.654], [1.375, 6.166, 16.088], [3.241, 0.246, 18.057], [2.162, 2.935, 16.551], [4.034, 0.413, 12.803], [6.994, 5.686, 17.886], [4.304, 5.068, 18.033], [5.562, 4.5, 15.805], [8.662, 9.088, 13.066], [4.781, 9.633, 17.652], [8.641, 6.992, 16.23], [6.951, 2.466, 17.817], [0.364, 9.758, 16.053], [6.895, 3.07, 13.873], [2.157, 10.321, 16.492], [2.881, 7.625, 18.892]]}, "run_times": ["melt and quench of 2 cells with the learned potential PET-MAD, 64 runs (169 atoms): 2,091 to 5,476 s each on 4 vCPUs (AMD EPYC, Intel Xeon).", "r²SCAN relaxation, 128 runs (169 atoms): 141 to 1,250 s each on 16 vCPUs (AMD EPYC, Intel Xeon).", "HSE06 single point, 4 runs (169 atoms): 439 to 1,078 s each on 16 vCPUs (AMD EPYC, Intel Xeon)."]}